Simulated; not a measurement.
{"formula": "NaH2ICl8", "space_group": "C2/m", "property": "effective masses", "method": {"name": "r²SCAN+rVV10 without spin–orbit coupling or phonons, as the bare bands' conductivity masses, averaged over each edge's carriers at 300 K", "program": "The DFT code and BoltzTraP2 26.3.1", "known_error": "We have no test on bands as narrow as its holes', whose masses depend strongly on the functional, and whose real carriers often hop as small polarons, while in our tests the electrons' masses of 12 semiconductors were 8% off HSE06's."}, "notes": ["A carrier's mass is the harmonic mean over directions.", "The distance to the next band is the least at one k-point, among the states within 0.1 eV of the edge.", "Spin–orbit coupling on its heavy atoms can change the masses markedly.", "Coordinates of k are in the reciprocal axes of the conventional cell.", "The remaining notes are on the crystal's structure and ground state.", "The gap of a halide in r²SCAN+rVV10 is typically 25 to 35% too narrow, by our tests.", "With spin–orbit coupling a gap in r²SCAN+rVV10 is usually too narrow, so it needn't be nearer the real one than the gap without."], "caution": "Some of these results are doubtful; see the notes after them.", "values": {"electron_mass_mₑ": 2.1, "electron_masses_by_direction_mₑ": {"along b": 1.0, "at 20° from the normal to the ab plane": 3.5, "at 20° from a": 5.5}, "electron_density_of_states_mass_mₑ": 2.5, "effective_density_of_conduction_states_at_300_K_per_cm3": 9.6e+19, "conduction_bottom_at": "zone-boundary point k = (1, 0, −0.5)", "distance_to_the_next_conduction_band_eV": 0.14, "hole_mass_mₑ": 6.5, "hole_masses_by_direction_mₑ": {"along b": 2.7, "at 12° from the normal to the bc plane": 15, "at 12° from c": 47}, "hole_density_of_states_mass_mₑ": 11, "effective_density_of_valence_states_at_300_K_per_cm3": 9.3e+20, "valence_top_at": "near k = (0, 0.4, 0)", "distance_to_the_next_valence_band_eV": 0.16}, "structure": {"cell": {"a": 10.067, "b": 7.525, "c": 7.764, "beta": 91.74}, "sites": [["Na", "2a", 0, 0, 0], ["H", "4i", 0.2781, 0, 0.8128], ["I", "2c", 0, 0, 0.5], ["Cl", "4i", 0.2467, 0, 0.5101], ["Cl", "4i", 0.2825, 0, 0.9804], ["Cl", "8j", 0.0016, 0.2355, 0.7278]], "relaxed_in": "r²SCAN+rVV10", "starting_structure": "a calculated one from the Alexandria database"}, "ground_state": {"method": "r²SCAN+rVV10", "program": "dft", "energy_above_hull_meV_per_atom": 14, "magnetic_order": "none"}, "notes_on_the_results": {"notes": ["HSE06 puts the valence top at zone-boundary point k = (0.5, 0.5, −0.5), so the holes' masses may differ from these.", "The remaining notes are on the crystal's structure and ground state.", "The crystal's relaxation moved far from the starting structure.", "The crystal's relaxation began in space group P-1 with 12 atoms in the primitive cell, and ended within 0.03 Å of the higher symmetry of space group C2/m."]}, "run_times": {"this_property": ["r²SCAN+rVV10 single point with band energies, 5 runs (12 atoms, 36 k-points): from 5 s (bands at 106 k-points) to 16 s (bands at 320 k-points) on 16 vCPUs, summing to 54 s.", "r²SCAN+rVV10 single point with band energies (12 atoms, 36 k-points, bands at 1 k-point): 9 s on 4 vCPUs (Intel Xeon).", "BoltzTraP2, band interpolation and Boltzmann transport (12 atoms, 6 bands, 611 irreducible k-points): 8 s on 4 vCPUs (Intel Xeon).", "Together these used 16 vCPU-minutes."]}}